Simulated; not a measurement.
{"formula": "BaCoPuS3", "space_group": "Cmcm", "property": "orbital make-up of the electronic states", "method": {"name": "r²SCAN, with Löwdin's projections of the states", "program": "our DFT code", "known_error": "In our tests on 61 crystals, our DFT code and VASP agreed within 0.05 eV on a centre and 1 point on a share nine times in ten, but another choice of orbitals often changes a share by 10 to 60% of itself, and typically moves a centre by 0.1 eV, or by 0.3 for an early metal's d and 0.7 for a metal's p."}, "notes": ["Our DFT code projects the states on free atoms' orbitals, made orthogonal by Löwdin's method, and our own script averages over energy, so counts and shares are approximate.", "A shell's centre is the mean energy of the middle 80% of its filled states, over all its element's atoms, and its marks are the means around their 10% and 90% points. Its count includes its share of the bonds, so a formally empty shell has one too.", "Energies are from the Fermi level, and states are counted down to −12 eV, or −17 for Ba 5p, Pu 6d and S 3p. A shell may have gaps between its marks, so its centre is a mean and needn't be a level. Weight in a distant band can pull a mark far out, and the centre too.", "In reality the 5f states of Pu are much changed by spin–orbit coupling and by correlation, which are left out, so their figures are only a rough guide.", "Densities of states are of both spins, and are converged to about 5%, except beside narrow peaks and in dips. Those at the Fermi level are averaged over about 0.1 eV, so beside a steep edge they take in its tail.", "The rest of the states lies in shells that aren't named, such as most elements' outer s, or in no orbital, as between the atoms. Most metals' empty p shells aren't projected on, so their neighbours' counts and shares take in part of that weight.", "The empty d shell of Ba is projected on for the shares, and not for the counts.", "The d shells of Ba and Pu are wide enough to take in part of the neighbours' states, so their weight in the filled states and at the Fermi level can be too high.", "These states are calculated without spin–orbit coupling, which would split Ba 5p.", "The remaining notes are on the crystal's structure and ground state.", "A partly filled 5f shell has several states in r²SCAN, and a calculation can end in one that is up to 0.1 eV per atom above the lowest, with another gap and another ranking of the magnetic orders. In our tests, r²SCAN's volumes for metals with moments on plutonium ran from 6% too small to 10% too large.", "The ground state's moments on plutonium are the spins alone, without the orbital moments that spin–orbit coupling brings. The real moments on plutonium, and their order, may be quite different, and in many such metals they vanish.", "DFT can miss strong correlation in the 5f bands of plutonium, so the real states at the Fermi level may be quite different.", "Without a U, r²SCAN can turn an insulating sulfide or selenide with moments into a metal, as r²SCAN did GaV₄S₈ in our tests, though most such metals had no gap in HSE06 either.", "r²SCAN can give a metal moments that are too large, or that the real one lacks, and can choose the wrong order.", "r²SCAN puts the magnetic metals Cr, Fe and Co too low in energy beside many of their compounds, so this crystal's energy above the hull may be too high."], "caution": "The crystal's structure or ground state is in some doubt; see the notes after the results.", "structure": {"cell": {"a": 4.067, "b": 13.547, "c": 10.393}, "sites": [["Ba", "4c", 0, 0.2515, 0.25], ["Co", "4c", 0, 0.5211, 0.25], ["Pu", "4a", 0, 0, 0], ["S", "4c", 0, 0.9328, 0.25], ["S", "8f", 0, 0.3698, 0.5721]], "relaxed_in": "r²SCAN", "starting_structure": "a calculated one from the Alexandria database"}, "values": {"filled_shells": {"Ba 5p": {"electrons_per_atom": 6.0, "centre_eV": -13.78, "lower_mark_eV": -14.6, "upper_mark_eV": -12.7}, "Co 3d": {"electrons_per_atom": 7.7, "centre_eV": -2.17, "lower_mark_eV": -4.5, "upper_mark_eV": -0.7}, "Pu 6d": {"electrons_per_atom": 2.3, "centre_eV": null, "lower_mark_eV": null, "upper_mark_eV": -1.5}, "Pu 5f": {"electrons_per_atom": 5.4, "centre_eV": -0.81, "lower_mark_eV": -2.2, "upper_mark_eV": -0.3}, "S 3p": {"electrons_per_atom": 4.8, "centre_eV": -3.79, "lower_mark_eV": -5.3, "upper_mark_eV": -2.0}}, "states_at_the_fermi_level_per_eV_per_atom": 0.25, "mean_states_per_eV_per_atom_in_ranges_from_the_fermi_level": {"−1.5 to 0 eV": 1.0, "−0.3 to 0 eV": 0.52, "0 to 0.3 eV": 0.19, "0 to 1.5 eV": 0.44}, "shares_at_the_fermi_level_percent": {"Co 3d": 43, "Pu 5f": 36, "Pu 6d": 9, "S 3p": 6, "Ba 5d": 3, "the rest": 3}, "states_at_the_fermi_level_per_eV_per_atom_of_its_element": {"Ba 5d": 0.04, "Co 3d": 0.65, "Pu 6d": 0.13, "Pu 5f": 0.54, "S 3p": 0.032}}, "ground_state": {"method": "r²SCAN", "program": "our DFT code", "energy_above_hull_meV_per_atom": 25, "magnetic_order": "ferrimagnetic", "kind_of_order_is_decided_in_this_method": false}, "notes_on_the_results": {"notes": ["Part of Pu 6d lies far down, among the s bands, which pull its lower mark down to −13.7 eV, and can pull its centre too, which comes out at −5.60 eV, so neither is given as a value.", "Within 1.5 eV of the Fermi level the density of states, per eV and atom and averaged over about 0.1 eV, is highest (1.71) at −1.00 eV. It stays above half of that from −1.33 to −0.78 eV. Within 1.5 eV of the Fermi level it is lowest (0.19) at +0.30 eV.", "The remaining notes are on the crystal's structure and ground state.", "The magnetic order is undecided, since the lowest states are too close to rank with confidence.", "Spin–orbit coupling takes the ground state's density of states at the Fermi level from 0.25 to 0.45 per eV per atom."]}, "run_times": {"this_property": ["Our DFT code, r²SCAN single point with density of states, 2 runs (12 atoms, 324 k-points, 2,023-point k-mesh for the density of states, spin-polarised): 3.2 to 3.3 min each on 16 vCPUs (Intel Xeon).", "Of these, the runs added for the analysis of the shells (methods run: r²SCAN) used 51 vCPU-minutes.", "Of these, the runs added for the analysis of the Fermi level (methods run: r²SCAN) used 52 vCPU-minutes.", "A calculation may also rest on runs that weren't added for it."]}}